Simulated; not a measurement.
{"molecule": "MoCl(OMe)", "what": "The cross section and rate for the ionisation of chloro(methoxo)molybdenum by electrons, with its polarisability, in the gas", "formula": "CH3ClMoO", "ligands": {"OMe": "methoxo"}, "about": "Each species is calculated as one molecule in vacuum, in its lowest form found. Molecules are chosen to fill series, and some have never been made.", "series": ["The ions of MCl(OMe), in the gas", "The ions of Mo(OMe)X, in the gas", "The ions of MoClX, in the gas", "The ions of MoOₙCl(OMe), in the gas", "The ions of MoClₙ(OMe), in the gas", "The ions of MoCl₂₋ₙ(OMe)ₙ, in the gas"], "method": {"structure": "The lowest form found of the neutral, a quintet, from starts that the learned potential OrbMol-v2 proposed. It was relaxed in ωB97X-D3(BJ), in PySCF.", "cross_section": "The binary-encounter-Bethe (BEB) model of Kim and Rudd (Phys. Rev. A 50, 3954), a formula with no fitted constant, on the binding and kinetic energies of Hartree–Fock orbitals from PySCF 2.15.1. Those are in def2-TZVP. The level with the largest share (82%) of the orbital that ωB97X-D3(BJ)'s ion lacks is moved to ωB97M-V's vertical ionisation energy, as is any that lies above that, and the others keep Hartree–Fock's energies, which are often too deep. The rates depend strongly on those levels, so they're rougher than the peak. It's the total over all the ions that a collision gives, but leaves out excitation followed by autoionisation. Orbitals of like energies are listed together. Atoms beyond Ne have that basis uncontracted, and SBKJC core potentials, after Huo and Kim (Chem. Phys. Lett. 319, 576). Ionisation from those cores is left out.", "on_G₀W₀'s_levels": "The same sum, on ωB97X-D3(BJ)'s orbitals in that basis, with their binding energies from PySCF's G₀W₀ (density-fitted, by analytic continuation), and with no level moved. Each estimates a band of the photoelectron spectrum, without spin–orbit coupling, though beyond about 20 eV a real band often breaks up into satellites. Levels that DFT puts deeper than 40 eV only keep DFT's energies, and are marked so. A level's make-up is Löwdin's, in the free atoms' orbitals. Each spin has levels of its own, which only roughly stand for the ion's multiplets.", "dipole_and_polarisability": "ωB97M-V without its VV10 term, in PySCF, with all electrons in x2c-TZVPPall and diffuse functions. The polarisability is the electronic part alone, from the dipole in small static fields."}, "checks_against_measurements": ["On 1 measured peak cross section of a transition metal's compound, BEB on Hartree–Fock's levels is off by 0.30 Å² (2.0%), but that is too few to judge. BEB on G₀W₀'s levels is off by 9.7%.", "The rates, and the cross sections away from the peak, aren't checked.", "On 23 measured first photoelectron bands of transition metals' compounds (mostly closed shells), G₀W₀ is off by a mean of 0.25 eV (2.6%) and at most 0.7 eV, which passes the limit of 5% that was set beforehand. Their deeper levels aren't checked.", "On 16 measured polarisabilities (of hydrides, halides, three metallocenes and OsO4), ωB97M-V is off by a mean of 0.31 Å³ (3.6%), which passes the limit of 6% that was set beforehand, as do its trends. It had no case like this one, so this counts as unchecked."], "vertical_ionisation_energy_eV": {"ωB97M-V": 7.91, "PBE0-D3(BJ)": 7.9, "r²SCAN-D4": 7.81, "B2GP-PLYP-D3(BJ)": 7.82, "CCSD(T)": 7.91}, "Hartree–Fock_orbitals_[binding_eV,kinetic_eV,electrons]": [[9.2, 37.5, 1, "moved to the ionisation energy"], [10.0, 49.2, 1], [11.0, 44.5, 1], [11.4, 50.7, 1], [11.9, 25.1, 2], [12.2, 38.6, 1], [12.2, 45.9, 1], [12.7, 47.5, 2], [12.9, 36.3, 1], [13.2, 29.3, 1], [13.3, 33.7, 1], [14.0, 38.0, 1], [16.5, 46.6, 1], [16.9, 35.9, 2], [17.0, 43.1, 1], [17.4, 40.6, 2], [24.8, 43.3, 2], [28.2, 15.6, 2], [35.7, 71.3, 2], [46.6, 51.4, 1], [47.7, 51.0, 1], [48.6, 49.6, 1], [54.2, 49.6, 3], [79.7, 33.1, 1], [84.7, 32.5, 1], [306.8, 436.0, 2], [559.0, 794.4, 2]], "BEB_cross_section_Å²": {"8 eV": 0.00905, "10 eV": 0.222, "12 eV": 0.593, "15 eV": 2.08, "20 eV": 4.77, "30 eV": 8.5, "50 eV": 11.5, "70 eV": 12.3, "100 eV": 12.0, "200 eV": 9.69, "500 eV": 5.76, "1000 eV": 3.51}, "its_peak": {"eV": 76, "Å²": 12.3}, "BEB_rate_coefficient_for_Maxwellian_electrons_m³_per_s": {"kT = 2 eV": {"value": 4.1e-16, "with_the_methods'_highest_and_lowest_ionisation_energies": [4.1e-16, 4.2e-16]}, "kT = 3 eV": {"value": 2.9e-15, "with_the_methods'_highest_and_lowest_ionisation_energies": [2.9e-15, 3e-15]}, "kT = 5 eV": {"value": 1.8e-14, "with_the_methods'_highest_and_lowest_ionisation_energies": [1.8e-14, 1.8e-14]}, "kT = 10 eV": {"value": 8.7e-14, "with_the_methods'_highest_and_lowest_ionisation_energies": [8.7e-14, 8.8e-14]}}, "on_G₀W₀'s_levels": {"G₀W₀_levels_[binding_eV,kinetic_eV,electrons,make-up]": [[8.0, 44.8, 1, "48% Mo 4d, 23% Mo 5s"], [8.4, 46.6, 1, "60% Mo 4d"], [9.3, 51.6, 2, "84% Mo 4d"], [11.0, 42.6, 1, "42% O 2p, 41% Cl 3p"], [11.2, 39.5, 2, "45% Cl 3p, 34% O 2p"], [11.3, 25.1, 1, "86% Cl 3p"], [11.5, 43.2, 2, "37% O 2p, 28% Cl 3p"], [11.8, 29.8, 1, "68% Cl 3p"], [12.1, 37.3, 1, "40% Cl 3p, 27% Mo 4d"], [12.3, 29.6, 1, "73% Cl 3p"], [12.7, 33.8, 1, "54% Cl 3p, 22% Mo 4d"], [15.5, 43.0, 2, "39% O 2p, 34% C 2p"], [15.8, 33.9, 2, "46% C 2p, 25% O 2p"], [16.1, 43.8, 2, "39% O 2p, 34% C 2p"], [22.3, 45.5, 2, "36% C 2s, 32% H 1s"], [23.8, 15.7, 2, "92% Cl 3s"], [30.5, 71.7, 2, "65% O 2s"], [43.6, 50.8, 2, "100% Mo 4p", "DFT's"], [44.7, 49.5, 1, "96% Mo 4p", "DFT's"], [46.9, 49.9, 3, "99% Mo 4p", "DFT's"], [71.4, 33.2, 1, "99% Mo 4s", "DFT's"], [73.8, 33.0, 1, "99% Mo 4s", "DFT's"], [281.0, 435.6, 2, "99% C 1s", "DFT's"], [523.2, 793.9, 2, "100% O 1s", "DFT's"]], "BEB_cross_section_Å²": {"10 eV": 0.388, "12 eV": 1.15, "15 eV": 3.15, "20 eV": 6.33, "30 eV": 10.5, "50 eV": 13.7, "70 eV": 14.3, "100 eV": 13.9, "200 eV": 11.1, "500 eV": 6.52, "1000 eV": 3.95}, "its_peak": {"eV": 72, "Å²": 14.3}, "BEB_rate_coefficient_for_Maxwellian_electrons_m³_per_s": {"kT = 2 eV": 6.4e-16, "kT = 3 eV": 4.3e-15, "kT = 5 eV": 2.4e-14, "kT = 10 eV": 1.1e-13}, "agreement": "Its first level, at 8.03 eV, is 1% above ωB97M-V's vertical ionisation energy. Its peak is 17% above that on Hartree–Fock's levels, and its rate at kT = 3 eV is 49% above theirs."}, "in_ωB97M-V": {"dipole_moment_D": 2.98, "mean_polarisability_Å³": 11.8}, "atoms_in_ωB97X-D3(BJ)_Å": "Mo 0.000 0.000 0.000; Cl 1.375 -1.812 0.274; C -1.260 1.568 2.232; O -1.334 0.821 1.035; H -1.474 0.922 3.089; H -0.273 2.025 2.370; H -2.009 2.363 2.196", "run_times": ["ωB97X-D3(BJ) relaxations of a neutral species, with its vibrations, and its single points in four functionals and with spin–orbit coupling, and its ions at that structure, its Hartree–Fock orbitals and its dipole in small fields, in PySCF (7 atoms): 1,556 s on 4 vCPUs (AMD EPYC).", "ωB97X-D3(BJ) single points of a neutral and its cation, with the neutral's Hartree–Fock orbitals and G0W0 levels, in PySCF (7 atoms): 83 s on 4 vCPUs (Intel Xeon)."]}